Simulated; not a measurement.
{"formula": "Y2Cu", "space_group": "Pnma", "property": "orbital make-up of the electronic states", "method": {"name": "r²SCAN, with Löwdin's projections of the states", "program": "our DFT code", "known_error": "In our tests on 61 crystals, our DFT code and VASP agreed within 0.05 eV on a centre and 1 point on a share nine times in ten, but another choice of orbitals often changes a share by 10 to 60% of itself, and typically moves a centre by 0.1 eV, or by 0.3 for an early metal's d and 0.7 for a metal's p."}, "notes": ["Our DFT code projects the states on free atoms' orbitals, made orthogonal by Löwdin's method, and our own script averages over energy, so counts and shares are approximate.", "A shell's centre is the mean energy of the middle 80% of its filled states, over all its element's atoms, and its marks are the means around their 10% and 90% points. Its count includes its share of the bonds, so a formally empty shell has one too.", "Energies are from the Fermi level, and states are counted down to −12 eV, or −17 for Y 4d. A shell may have gaps between its marks, so its centre is a mean and needn't be a level. Weight in a distant band can pull a mark far out, and the centre too.", "Densities of states are of both spins, and are converged to about 5%, except beside narrow peaks and in dips. Those at the Fermi level are averaged over about 0.1 eV, so beside a steep edge they take in its tail.", "The rest of the states lies in shells that aren't named, such as most elements' outer s, or in no orbital, as between the atoms. Most metals' empty p shells aren't projected on, so their neighbours' counts and shares take in part of that weight.", "The d shell of Y is wide enough to take in part of the neighbours' states, so its weight in the filled states and at the Fermi level can be too high."], "structure": {"cell": {"a": 6.931, "b": 4.95, "c": 8.67}, "sites": [["Y", "4c", 0.0148, 0.25, 0.1708], ["Y", "4c", 0.14, 0.25, 0.5885], ["Cu", "4c", 0.2417, 0.25, 0.9035]], "relaxed_in": "r²SCAN", "starting_structure": "a calculated one from the Alexandria database"}, "values": {"filled_shells": {"Y 4d": {"electrons_per_atom": 2.2, "centre_eV": -1.33, "lower_mark_eV": -3.5, "upper_mark_eV": -0.2}, "Cu 3d": {"electrons_per_atom": 9.6, "centre_eV": -3.2, "lower_mark_eV": -3.4, "upper_mark_eV": -3.1}}, "states_at_the_fermi_level_per_eV_per_atom": 0.8, "mean_states_per_eV_per_atom_in_ranges_from_the_fermi_level": {"−1.5 to 0 eV": 0.8, "−0.3 to 0 eV": 1.01, "0 to 0.3 eV": 0.63, "0 to 1.5 eV": 0.93}, "shares_at_the_fermi_level_percent": {"Y 4d": 77, "Cu 3d": 3, "the rest": 19}, "states_at_the_fermi_level_per_eV_per_atom_of_its_element": {"Y 4d": 0.93, "Cu 3d": 0.08}}, "ground_state": {"method": "r²SCAN", "program": "our DFT code", "energy_above_hull_meV_per_atom": 3, "magnetic_order": "none"}, "notes_on_the_results": {"notes": ["Within 1.5 eV of the Fermi level the density of states, per eV and atom and averaged over about 0.1 eV, is highest (1.52) at +1.00 eV. Within 1.5 eV of the Fermi level it is lowest (0.34) at −1.15 eV."]}, "run_times": {"this_property": ["Our DFT code, r²SCAN single point with density of states (12 atoms, 140 k-points, 1,040-point k-mesh for the density of states): 34 s on 16 vCPUs (AMD EPYC)."]}}